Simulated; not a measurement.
{"formula": "V3MnRu4", "space_group": "R-3m", "property": "Mössbauer parameters", "of": {"nucleus": "99Ru"}, "method": {"name": "r²SCAN", "program": "dft", "known_error": "In our tests its isomer shifts missed 11 measured ones by 0.06 mm/s on average, of a range of 1.9."}, "notes": ["The parameters are for atoms at rest. Velocities are for the γ ray of 89.4 keV. The coupling is eQVzz, for the excited level's tabulated quadrupole moment Q of +231 mb (Stone, IAEA, INDC(NDS)-0833, 2021). A site's number counts its element's sites in the structure's order.", "The hyperfine field rests on the calculated magnetic order, leaves out its orbital and dipolar parts, which can be as large, and isn't given as a value. In our tests on two oxides, with parallel spins, it was 0.9 and 2.9 times the measured one.", "The isomer shift is against Ru metal, from the density at the nucleus by a straight line that is fitted to the measured shifts of 11 sites. Four of those are complex ions, which we calculated in salts of our own choice. We haven't compared this nucleus's calculated couplings with measured ones.", "The gradients are those of the magnetic state, whose order, uneven filling of the orbitals or slight distortion can give a site a gradient or an asymmetry that the structure's symmetry forbids.", "The remaining notes are on the crystal's structure and ground state.", "r²SCAN can give a metal moments that are too large, or that the real one lacks, and can choose the wrong order."], "values": {"sites": {"Ru1": {"isomer_shift_mm_per_s": 0.02, "quadrupole_coupling_mm_per_s": 0.2, "Vzz_1e21_V_per_m2": 2.59, "asymmetry": 0, "Vzz_axis": "along c (towards a neighbouring V)", "contact_hyperfine_field_T": null}, "Ru2": {"isomer_shift_mm_per_s": 0.02, "quadrupole_coupling_mm_per_s": -0.09, "Vzz_1e21_V_per_m2": -1.19, "asymmetry": 0, "Vzz_axis": "along c (along its bonds to Mn and V)", "contact_hyperfine_field_T": null}}, "mean_isomer_shift_mm_per_s": 0.02}, "structure": {"cell": {"a": 4.24, "c": 20.687}, "sites": [["V", "3a", 0, 0, 0], ["V", "6c", 0, 0, 0.246], ["Mn", "3b", 0, 0, 0.5], ["Ru", "6c", 0, 0, 0.121], ["Ru", "6c", 0, 0, 0.3712]], "relaxed_in": "r²SCAN", "starting_structure": "a guess, made by putting other elements into another crystal's structure, and relaxing or resizing it with learned potentials"}, "ground_state": {"method": "r²SCAN", "program": "dft", "energy_above_hull_meV_per_atom": 0, "magnetic_order": "antiferromagnetic"}, "notes_on_the_results": {"notes": ["At Ru1 the calculation gives a contact hyperfine field of size 15.6 T.", "At Ru2 the calculation gives a contact hyperfine field of size 6.1 T.", "By Löwdin's projections, Ru1's d orbitals hold 7.41 electrons, and dxy + dx²−y² − (dxz + dyz)/2 − dz² is +0.06, with z along the axis of Vzz; Ru2's d orbitals hold 7.36 electrons, and dxy + dx²−y² − (dxz + dyz)/2 − dz² is −0.05, with z along the axis of Vzz. These counts move charge from anions to cations, so they compare only between sites with like neighbours, and to about 0.03 electron. A positive imbalance makes Vzz more positive, but uneven p orbitals, which aren't counted, often outweigh it."]}, "run_times": {"this_property": ["r²SCAN single point with electric field gradients, 2 runs (16 atoms, spin-polarised): 25 s (432 k-points) and 41 s (1,024 k-points) on 16 vCPUs (AMD EPYC).", "r²SCAN single point (16 atoms, 432 k-points, spin-polarised): 33 s on 16 vCPUs (AMD EPYC).", "Together these used 26 vCPU-minutes."]}}